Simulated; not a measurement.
{"property": "capture of carriers at a defect's level", "host": "diamond", "formula": "C", "space_group": "Fd-3m", "defect": "Al on a site of C next to Si on a site of C", "symbol": "Al_C–Si_C", "level": "(-1/-2)", "method": "Every value is calculated by DFT, and not measured, in our plane-wave PAW DFT code. Each is under its method's name: the screened hybrid HSE06; DD-r²SCAN, which is r²SCAN with a share of 1/ε∞ = 0.173 of unscreened exact exchange; the middle-range hybrid HISS; or plain r²SCAN, whose gap is too narrow. The cell has 216 sites, on r²SCAN's lattice, with a shifted 2×2×2 k-mesh and smooth cutoffs centred on 390 eV (HSE06, DD-r²SCAN, HISS and r²SCAN). Each charge's start came from a search of many sites, shapes and spins in r²SCAN and HSE06, on an earlier build. HSE06 relaxed those starts. To find two states that a downhill path joins, one charge's structure is then given the other charge and relaxed. Each method relaxed both states at those spins, and followed each along the line through the minima, with closed shells kept unpolarised. Lower electronic states were searched for at both minima's structures, and not at the other points. The points take a looser SCF tolerance than the default, which moved a test's energy by under 0.2 meV. Where the carrier leaves its orbital on the defect, the difference of the two curves is extended as a straight line. Levels have Kumagai and Oba's correction (Phys. Rev. B 89, 195205), and count from that method's own band edges. Cross-sections follow Alkauskas, Yan and Van de Walle (Phys. Rev. B 90, 075202), on each method's anharmonic curves. All take HSE06's electron–phonon coupling with the bands within 26 meV of the edge, uncorrected for the cell's charge, and a point charge's Sommerfeld factor at HSE06's harmonic mean mass. That analysis is by our own code. There is no spin–orbit coupling, dispersion term, vibrational entropy or narrowing of the gap by vibrations.", "lab_check": {"result": "This kind missed most of the marks that were set before it was compared with measurements. Only its levels passed. The figures are HSE06's, mostly for Si, Ge and GaN, and no gate oxide or silicon nitride was checked.", "levels": "Passed in HSE06 and DD-r²SCAN, and missed in the other two. 55 of 57 were found, and missed by 0.13 eV on average (10% of the gap), and by up to 0.67. DD-r²SCAN's missed by 0.13, HISS's by 0.18 and r²SCAN's by 0.28. Differences within a host missed by 0.14 eV, which is 90% of their mean size, though those over 0.2 eV had the right sign in 93% of pairs. The only three in oxides (Ga₂O₃ and ZnO) were all about 0.4 eV too shallow (34 to 71% of their depth). HSE06's gaps of GaN and AlN are 8% too narrow, and the other hybrids' 5 to 16% too wide. Oxides' gaps may be further off.", "relaxation_energies": "Missed. 20 were too large by 0.17 eV on average (53% of the measured mean), as an offset and not a factor, and the other hybrids' were larger still. In GaN about 0.07 eV of that comes from how the measured ones are defined. Changes within a host were good to 28%, and those over 0.1 eV had the right sign in 96% of pairs. Ten phonon energies were 37% too low, largely as they leave out the ions beyond the cell.", "light": "Missed. All 16 energies were too low, by 0.45 eV on average (17%; DD-r²SCAN's missed by 12% and HISS's by 11%) and by up to 1.3 in ZnO, though changes over 0.2 eV within a host all had the right sign. Ten widths in GaN were within 11% on average, but their order was unreliable.", "cross_sections": "Missed badly. 30 of 44 got a value. The 16 that release under three times their relaxation energy were off by a median factor of 10, and by up to 10⁵. The other 14 were off by a median factor of about 6,000, and by up to 10¹⁰ or more, nearly all too low, as were all 7 at attractive centres.", "barriers": "Missed. The cross-sections' own had a value for only 11, which missed by 0.02 eV on average, or as much as their size. Of the 16 classical barriers on the curves, 8 were under 0.1 eV, and the rest were 0.12 to 2.3 eV. So a high barrier or a small cross-section here doesn't show that the real capture is slow."}, "known_error": "A random sample, of 69 levels of 25 defects, was repeated in HSE06 in a cell about twice as large, at one k-point. In gaps over 2 eV the levels moved by 0.3% of the gap on average, the relaxation energies by 1.5% of their mean and the barriers by 5% of theirs. In narrower gaps those were 1.3%, 7% and 27%, the last mostly in a few cases. Cross-sections typically moved under twofold, but at worst by over 10⁵ (in Ge). By the later, fuller set of those repeats, about one in nine distances between the minima, and one in seven Huang–Rhys factors, moved by 10% or more. Searching 26 crossings in all coordinates changed their barriers by about 20% of their mean, and lowered 5 by over 0.1 eV. In a small cell, VASP's HSE06 repeated 172 sums of the two relaxation energies to 0.3% of their mean in the wider gaps, and to 0.5% in the narrower. In one more it ended in another electronic state, and was 55% higher. A barrier that rests on an extended curve is rough. Searching 61 defects again, with three times the random moves, found a lower state at 7 of their 183 stable charges (4%).", "definitions": "Q is the mass-weighted distance along the straight line from the higher charge's minimum (x = 0) to the lower's (x = 1). A charge's relaxation energy is its energy at the other's structure above its own minimum. Its phonon energy is from the cell's curvature along Q about that minimum, and its Huang–Rhys factor counts the phonons in its relaxation. A barrier on the curves is the least classical energy at which the two states meet, with the carrier at its band's edge. Tunnelling or a crossing off the line can make a real activation energy far lower, and a repulsive centre's field adds to it. Marcus's is (released − λ)²/4λ, for the mean relaxation energy λ, where the two are within twofold. A capture is inverted if it releases more than the final charge's relaxation energy. Light's energies are vertical ones, between the level and that band's edge. They're given where they lie in the gap and both charges keep the carrier on the defect, and don't show that it glows. A width is at half height, for a Gaussian. It takes one vibration along the line for all those in the cell, and so is narrower than they would give wherever soft and stiff ones both take part. A cross-section is for direct capture by many phonons alone, into one final structure, and is the coefficient over √(3kT/m), with the density-of-states mass. It leaves out capture through excited or hydrogen-like states, other vibrations, Auger capture and light, so a real one can be far larger. The carrier is taken to be in its band, though many oxides trap holes by themselves. A host's atom between the sites, with an empty site beside it, has sometimes just swung aside by about 1 Å, with its bonds whole. A small v is a vacancy.", "notes_with_values_in_HSE06_unless_they_name_another_method": ["Some of these results are doubtful; see the notes after them."], "band_gap_eV": {"HSE06": 5.29, "DD-r²SCAN": 5.59, "HISS": 6.02, "r²SCAN": 4.36}, "level_above_valence_band_eV": {"HSE06": 5.11, "DD-r²SCAN": 5.11, "HISS": 5.56, "r²SCAN": 4.41}, "distance_between_the_minima_u½Å": {"HSE06": 2.25, "DD-r²SCAN": 2.22, "HISS": 2.3, "r²SCAN": 2.19}, "longest_move_of_an_atom_Å": {"HSE06": 0.44, "DD-r²SCAN": 0.43, "HISS": 0.45, "r²SCAN": 0.42}, "states": [{"charge": -1, "net_spin_μB": 0, "structure_in_HSE06": "One Al lies between the sites, with 9 C at 1.71 to 2.36 Å and 1 Si at 2.29 Å. One Si lies 0.31 Å from a 4-fold site of C, with 4 C at 1.78 to 1.84 Å and 1 Al at 2.29 Å. A 4-fold site of C is empty, 1.05 Å from the Al and 1.28 Å from the Si. Those two atoms are 2.29 Å apart. Of the host's other atoms, these have drawn apart: C–C from 1.54 to 2.49 Å.", "relaxation_energy_eV": {"HSE06": 1.66, "DD-r²SCAN": 1.64, "HISS": 1.9, "r²SCAN": 1.37}, "phonon_energy_meV": {"HSE06": 79, "DD-r²SCAN": 78, "HISS": 80, "r²SCAN": 76}, "Huang_Rhys_factor": {"HSE06": 21.0, "DD-r²SCAN": 21.0, "HISS": 24.0, "r²SCAN": 18.0}}, {"charge": -2, "net_spin_μB": 1, "structure_in_HSE06": "One Al lies between the sites, with 9 C at 1.75 to 2.32 Å and 1 Si at 2.27 Å. One Si lies 0.35 Å from a 4-fold site of C, with 5 C at 1.80 to 2.00 Å and 1 Al at 2.27 Å. A 4-fold site of C is empty, 1.08 Å from the Al and 1.22 Å from the Si. Those two atoms are 2.27 Å apart. Of the host's other atoms, these have drawn apart: C–C from 1.54 to 2.25 Å and C–C from 1.54 to 2.46 Å.", "relaxation_is_a_rough_one_from_an_extended_curve_in": "HSE06, DD-r²SCAN and r²SCAN", "relaxation_energy_eV": {"HSE06": 2.26, "DD-r²SCAN": 2.36, "HISS": 1.45, "r²SCAN": 2.05}, "phonon_energy_meV": {"HSE06": 71, "DD-r²SCAN": 73, "HISS": 74, "r²SCAN": 71}, "Huang_Rhys_factor": {"HSE06": 32.0, "DD-r²SCAN": 32.0, "HISS": 20.0, "r²SCAN": 29.0}}], "electron_capture": {"reaction": "Al_C–Si_C(-1) + e⁻ → Al_C–Si_C(-2)", "centre": "repulsive", "energy_released_eV": {"HSE06": 0.18, "DD-r²SCAN": 0.47, "HISS": 0.46, "r²SCAN": -0.05}, "barrier_rests_on_an_extended_curve_in": "DD-r²SCAN and HISS", "Marcus's_barrier_eV": {"HSE06": 0.4, "DD-r²SCAN": 0.29, "HISS": 0.22, "r²SCAN": 0.45}, "absorbed_light_that_frees_the_carrier_eV": {"HSE06": 1.84, "DD-r²SCAN": 2.12, "HISS": 2.37, "r²SCAN": 1.33}, "direct_multiphonon_cross_section_at_300_K_cm²": {"HSE06": "under 1e-24", "DD-r²SCAN": 1.4e-24, "HISS": "under 1e-24", "r²SCAN": "under 1e-24"}, "in_HSE06": {"coupling_eV_per_u½Å": 0.039, "coupling_taken_at": "Al_C–Si_C(-2)", "Sommerfeld_factor_at_300_K": 0.00065}}, "hole_capture": {"reaction": "Al_C–Si_C(-2) + h⁺ → Al_C–Si_C(-1)", "centre": "attractive", "energy_released_eV": {"HSE06": 5.11, "DD-r²SCAN": 5.11, "HISS": 5.56, "r²SCAN": 4.41}, "barrier_on_the_curves_eV": {"HSE06": "not found, as the level stops moving", "DD-r²SCAN": "not found, as the level stops moving", "HISS": "not found, as the level stops moving", "r²SCAN": "not found, as the level stops moving"}, "Marcus's_barrier_eV": {"HSE06": 1.27, "DD-r²SCAN": 1.21, "HISS": 2.24, "r²SCAN": 1.06}, "emitted_light_eV": {"HSE06": 3.45, "DD-r²SCAN": 3.47, "HISS": 3.65, "r²SCAN": 3.03}, "its_width_at_0_K_eV": {"HSE06": 0.39, "DD-r²SCAN": 0.4, "HISS": 0.54, "r²SCAN": 0.28}, "no_cross_section": "The curves give none."}, "agreement_between_methods": {"the_level_lies": {"in the gap's upper half": "HSE06, DD-r²SCAN and HISS", "outside the gap": "r²SCAN"}, "the_electron's_capture_is": {"not inverted": "HSE06, DD-r²SCAN, HISS and r²SCAN"}, "the_hole's_capture_is": {"inverted": "HSE06, DD-r²SCAN, HISS and r²SCAN"}, "range_of_λ_among_the_hybrids_as_percent_of_its_mean": 17}, "atoms_in_HSE06": {"orbital_that_takes_the_carrier": "By Löwdin's projections at x = 0.5 and one k-point, which can make like atoms differ, it has 31% on C3 (mostly p), 29% on C8 (mostly p) and 6% on Si1 (mostly p), and 5% on the half of the atoms that is furthest from the defect.", "bonds_and_near_distances_that_change_most_Å_from_-1_to_-2": ["C8–C3 1.603 → 2.246", "C3–Si1 2.452 → 1.999", "C8–Al1 2.004 → 1.911", "C9–C8 1.606 → 1.523", "C10–Al1 2.153 → 2.237", "C11–C8 1.579 → 1.509"], "columns": "atom | place at x = 0, in Å from the defect's middle | move to x = 1, in Å | moments at x = 0 and 1, in μB", "nearest_atoms": ["Al1 | 0.53 -0.69 0.69 | 0.08 0.12 0.10 | 0.00 0.05", "Si1 | -0.69 0.68 -0.68 | 0.08 0.04 0.06 | 0.00 0.04", "C1 | -1.18 -0.57 0.57 | 0.04 -0.01 0.01 | 0.00 0.00", "C2 | 1.10 -0.95 -1.04 | 0.01 0.00 0.04 | 0.00 0.00", "C3 | 1.10 1.04 0.95 | -0.28 0.18 -0.28 | 0.00 0.32", "C4 | -1.73 -0.10 -1.90 | 0.03 0.02 0.03 | 0.00 0.00", "C5 | -1.73 1.90 0.10 | -0.01 0.01 0.00 | 0.00 0.01", "C6 | 0.35 -1.95 1.95 | 0.01 -0.01 0.00 | 0.00 0.00", "C7 | 0.26 1.80 -1.80 | -0.01 0.04 -0.04 | 0.00 0.01", "C8 | 2.00 0.05 1.82 | 0.08 -0.20 0.09 | 0.00 0.25", "C9 | 1.12 -0.93 2.74 | 0.04 -0.06 0.03 | 0.00 0.02", "C10 | 1.12 -2.74 0.93 | 0.00 0.00 0.00 | 0.00 0.00", "C11 | 2.87 -0.88 0.88 | 0.03 -0.06 0.03 | 0.00 0.02"]}, "curves_in_HSE06": {"columns": "x | Q in u½Å | the cell's energy in eV above its own minimum, of Al_C–Si_C(-1) | of Al_C–Si_C(-2). Brackets mark a point that the curve leaves out, as one charge's electrons are changing their state there or before it, and a dash one that wasn't obtained.", "points": ["-0.60 | -1.34 | 2.671 | (3.659)", "-0.48 | -1.08 | 1.458 | (2.503)", "-0.35 | -0.78 | 0.636 | (1.748)", "-0.24 | -0.54 | 0.272 | (1.438)", "0.00 | 0.00 | 0.000 | (1.276)", "0.25 | 0.56 | 0.170 | (1.240)", "0.50 | 1.12 | 0.554 | 0.687", "0.75 | 1.69 | 1.070 | 0.185", "1.00 | 2.25 | 1.662 | 0.000", "1.22 | 2.74 | 2.124 | 0.155", "1.43 | 3.22 | 2.631 | 0.605", "1.66 | 3.73 | (3.418) | (1.134)", "2.06 | 4.62 | (5.842) | (3.387)"]}, "host_crystal": {"primitive_cell_Å": ["0.0000 1.7799 -1.7799", "-1.7799 -1.7799 0.0000", "0.0000 1.7799 1.7799"], "supercell_matrix": [[-3, 0, 3], [-3, 0, -3], [-3, -6, -3]], "nearest_image_Å": 10.7, "means_over_directions_in_r²SCAN": {"optical_permittivity": 5.78, "static_permittivity": 5.78}, "masses_of_one_band_and_valley_in_HSE06": {"electron": {"density_of_states": 0.48, "harmonic_mean": 0.37}, "hole": {"density_of_states": 0.61, "harmonic_mean": 0.33}}}, "notes_on_the_results": {"notes_with_values_in_HSE06_unless_they_name_another_method": ["This Al_C–Si_C(-1) lies 0.18 eV above the lowest that was found at that charge, and so is metastable. The level between the two charges' lowest states is at 5.30 eV from the valence band's edge.", "In Al_C–Si_C(-1), Al has left its site.", "At the other charge's structure Al_C–Si_C(-1) has a lower electronic state than the one whose values are given: by 0.39 eV in HSE06 (net spin 2 μB), 0.55 eV in DD-r²SCAN (net spin 2 μB), 0.54 eV in HISS (net spin 2 μB) and 0.37 eV in r²SCAN (net spin 2 μB).", "In Al_C–Si_C(-2), Al has left its site.", "Al_C–Si_C(-2) is never the lowest charge (a negative U), by at least 0.03 eV: -1 and -3 are equal at 5.27 eV from the valence band's edge.", "In the search for starts this pair at -1 and -2 lay above its separated parts at every Fermi level, so there it isn't bound, and would last only while they can't move.", "In HSE06, DD-r²SCAN, HISS and r²SCAN the level stops moving along the line before it reaches the valence band. An excited state, which an extended curve may follow, or other motions could still take it there, so this doesn't show that holes are captured slowly.", "In HISS the carrier changes its orbital on the defect between the minima. The curves keep to one orbital, so barriers beyond that change are less sure.", "In r²SCAN the level lies outside the gap, so one of the two charges would give up its carrier to a band."]}, "run_times": ["HSE06 relaxation and search for lower electronic states in our DFT code, 4 runs (216 atoms): 22 to 55 s each on one H100.", "HSE06 in our DFT code: both charges' relaxations, the points of both curves, and the searches for lower electronic states (216 atoms): 284 s on one H100.", "HSE06 relaxation of the perfect supercell, and band edges in the primitive cell, in our DFT code (216 atoms): 9 s on one H200.", "HSE06 electron–phonon couplings with the band edges in our DFT code (216 atoms): 65 s on one H100.", "DD-r²SCAN in our DFT code: both charges' relaxations, the points of both curves, and the searches for lower electronic states (216 atoms): 252 s on one H100.", "DD-r²SCAN relaxation of the perfect supercell, and band edges in the primitive cell, in our DFT code (216 atoms): 15 s on one H200.", "HISS in our DFT code: both charges' relaxations, the points of both curves, and the searches for lower electronic states (216 atoms): 279 s on one H100.", "HISS relaxation of the perfect supercell, and band edges in the primitive cell, in our DFT code (216 atoms): 27 s on one H200.", "r²SCAN in our DFT code: both charges' relaxations, the points of both curves, and the searches for lower electronic states (216 atoms): 1,225 s on 32 vCPUs (Intel Xeon 6975P-C).", "r²SCAN relaxation of the perfect supercell, and band edges in the primitive cell, in our DFT code (216 atoms): 27 s on 32 vCPUs (Intel Xeon)."]}